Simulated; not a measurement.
{"series": "W on As's site in different crystals", "what_changes": "the host, in order of its band gap", "about": "These values are gathered from the members' own records, and the series may have further members that aren't given here. A pair of members is compared in the methods that have both. The methods disagree on it if two put it in opposite orders, each by more than any stated margin, and it's otherwise too close to tell if one is within that margin. Signs are counted likewise. A percentage is null where the mean size is within the margin. Agreement between methods doesn't show that they're right.", "quantities": [{"quantity": "formation energy from the elements at 0 K, with the Fermi level in mid-gap, in eV", "methods_and_checks": ["The guest comes from its element at 0 K, and any atom that it replaces returns to its own, so no compound limits their chemical potentials. The Fermi level is in the middle of HSE06's gap, and each method has its own lowest charge there. The elements have r²SCAN's structures and magnetic orders in each method, but for weak moments and moves worth under 0.05 eV, and any change that r²SCAN found in a larger supercell is added in each. Unless it's noted otherwise, the r²SCAN and rev-vdW-DF2 values are VASP's, shifted by our DFT code's difference from it on single points in r²SCAN. The HSE06 value comes from the same code and supercells as its levels, with no dispersion forces. The rev-vdW-DF2 value comes from single points in VASP on r²SCAN's structures and spins, at each charge within 0.5 eV of the lowest in r²SCAN. HSE06's and rev-vdW-DF2's formation energies haven't been checked against measurements."], "members": [{"member": "As2Te3 (C2/m)", "r²SCAN+rVV10": 0.86, "rev-vdW-DF2": 1.19}, {"member": "As2Se3 (C2/m)", "note": "The charge in mid-gap is +1 in r²SCAN+rVV10, +1 in HSE06, +2 in rev-vdW-DF2. HSE06's value rests on elemental W, and a hybrid is poorly suited to a metal with partly filled d bands.", "r²SCAN+rVV10": 0.1, "HSE06": -0.17, "rev-vdW-DF2": 0.48}, {"member": "As2Se3 (P2_1/c)", "note": "HSE06's value rests on elemental W, and a hybrid is poorly suited to a metal with partly filled d bands.", "r²SCAN+rVV10": 1.77, "HSE06": 1.73, "rev-vdW-DF2": 1.71}], "agreement": {"margin": 0.1, "all methods": {"on_each_member's_sign": {"agree": 2, "disagree": 1}, "on_each_pair's_order": {"agree": 3, "disagree": 0}}, "rev-vdW-DF2 against r²SCAN+rVV10": {"on_each_member's_sign": {"agree": 2, "disagree": 0, "too_close_to_tell": 1}, "on_each_pair's_order": {"agree": 3, "disagree": 0}, "mean_difference": 0.217, "mean_absolute_difference_as_percent_of_the_mean_size": 28.2, "mean_absolute_difference_in_changes_between_members_as_percent_of_their_mean_size": 26.3}, "HSE06 against r²SCAN+rVV10": {"on_each_member's_sign": {"agree": 1, "disagree": 0, "too_close_to_tell": 1}, "on_each_pair's_order": {"agree": 1, "disagree": 0}, "mean_difference": -0.155, "mean_absolute_difference_as_percent_of_the_mean_size": 16.6, "mean_absolute_difference_in_changes_between_members_as_percent_of_their_mean_size": 13.8}}}, {"quantity": "the donor level, at which it stops being positive, in eV below the conduction-band bottom", "methods_and_checks": ["Each member is one guest atom in a supercell at one k-point, corrected for the cell's size, and usually by a larger cell in r²SCAN, which in narrow gaps has four. With VASP its structures were searched for in PBEsol and relaxed in r²SCAN, with rVV10 where that is named. The hybrids HSE06 and DD-RSH-CAM, in our DFT code, start mainly from those and from each other's, and r²SCAN's levels are set against HSE06's band edges, so the three aren't independent. Spin–orbit coupling is left out. Where an element has several sites, members may be on different ones. A value that isn't settled is left out, and the members' own records have further doubts. On 104 measured levels r²SCAN was 14% of the gap off on average, which passed our mark. It missed on 3d metals on a site and in Ge. On 105 measured levels HSE06 was 13% of the gap off on average, which passed our mark. It missed on 3d metals on a site, on interstitials and in Ge. On 98 measured levels DD-RSH-CAM was 16% of the gap off on average, which passed our mark. It missed on 3d metals on a site, on interstitials, in Ge, on single acceptors, on interstitial hydrogen and on 3d metals. The tests of the method as it's run here weren't blind: the calculation, and our rules for which values count, were refined after results on those cases had been seen, though nothing was fitted to them. In earlier blind tests against measurement, all three passed our mark on hydrogen and missed it on single donors, and r²SCAN passed it on 3d metals and missed it on single acceptors. A level in the gap is never negative, so the tally of signs says nothing here."], "members": [{"member": "As2Se3 (C2/m)", "note": "It is (+1/−1) in HSE06 and DD-RSH-CAM.", "r²SCAN+rVV10": 0.28, "HSE06": 0.22, "DD-RSH-CAM": 0.16}, {"member": "As2Se3 (P2_1/c)", "note": "It is (+2/0) in r²SCAN+rVV10.", "r²SCAN+rVV10": 1.37, "HSE06": 1.32, "DD-RSH-CAM": 1.29}], "agreement": {"margin": 0.05, "all methods": {"on_each_member's_sign": {"agree": 2, "disagree": 0}, "on_each_pair's_order": {"agree": 1, "disagree": 0}}, "HSE06 against r²SCAN+rVV10": {"on_each_member's_sign": {"agree": 2, "disagree": 0}, "on_each_pair's_order": {"agree": 1, "disagree": 0}, "mean_difference": -0.055, "mean_absolute_difference_as_percent_of_the_mean_size": 6.7, "mean_absolute_difference_in_changes_between_members_as_percent_of_their_mean_size": 0.9}, "DD-RSH-CAM against r²SCAN+rVV10": {"on_each_member's_sign": {"agree": 2, "disagree": 0}, "on_each_pair's_order": {"agree": 1, "disagree": 0}, "mean_difference": -0.1, "mean_absolute_difference_as_percent_of_the_mean_size": 12.1, "mean_absolute_difference_in_changes_between_members_as_percent_of_their_mean_size": 3.7}}}, {"quantity": "the acceptor level, at which it turns negative, in eV above the valence-band top", "methods_and_checks": ["Each member is one guest atom in a supercell at one k-point, corrected for the cell's size, and usually by a larger cell in r²SCAN, which in narrow gaps has four. With VASP its structures were searched for in PBEsol and relaxed in r²SCAN, with rVV10 where that is named. The hybrids HSE06 and DD-RSH-CAM, in our DFT code, start mainly from those and from each other's, and r²SCAN's levels are set against HSE06's band edges, so the three aren't independent. Spin–orbit coupling is left out. Where an element has several sites, members may be on different ones. A value that isn't settled is left out, and the members' own records have further doubts. On 104 measured levels r²SCAN was 14% of the gap off on average, which passed our mark. It missed on 3d metals on a site and in Ge. On 105 measured levels HSE06 was 13% of the gap off on average, which passed our mark. It missed on 3d metals on a site, on interstitials and in Ge. On 98 measured levels DD-RSH-CAM was 16% of the gap off on average, which passed our mark. It missed on 3d metals on a site, on interstitials, in Ge, on single acceptors, on interstitial hydrogen and on 3d metals. The tests of the method as it's run here weren't blind: the calculation, and our rules for which values count, were refined after results on those cases had been seen, though nothing was fitted to them. In earlier blind tests against measurement, all three passed our mark on hydrogen and missed it on single donors, and r²SCAN passed it on 3d metals and missed it on single acceptors. A level in the gap is never negative, so the tally of signs says nothing here."], "members": [{"member": "As2Se3 (C2/m)", "note": "It is (+1/−1) in HSE06 and DD-RSH-CAM.", "r²SCAN+rVV10": 0.81, "HSE06": 0.81, "DD-RSH-CAM": 0.77}, {"member": "As2Se3 (P2_1/c)", "r²SCAN+rVV10": 1.38, "HSE06": 1.43, "DD-RSH-CAM": 1.5}], "agreement": {"margin": 0.05, "all methods": {"on_each_member's_sign": {"agree": 2, "disagree": 0}, "on_each_pair's_order": {"agree": 1, "disagree": 0}}, "HSE06 against r²SCAN+rVV10": {"on_each_member's_sign": {"agree": 2, "disagree": 0}, "on_each_pair's_order": {"agree": 1, "disagree": 0}, "mean_difference": 0.025, "mean_absolute_difference_as_percent_of_the_mean_size": 2.3, "mean_absolute_difference_in_changes_between_members_as_percent_of_their_mean_size": 8.8}, "DD-RSH-CAM against r²SCAN+rVV10": {"on_each_member's_sign": {"agree": 2, "disagree": 0}, "on_each_pair's_order": {"agree": 1, "disagree": 0}, "mean_difference": 0.04, "mean_absolute_difference_as_percent_of_the_mean_size": 7.3, "mean_absolute_difference_in_changes_between_members_as_percent_of_their_mean_size": 28.1}}}]}